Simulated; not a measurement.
{"formula": "CuAlCr4Te8", "space_group": "F-43m", "property": "altermagnetism and spin splitting", "method": {"name": "r²SCAN+rVV10", "program": "dft", "known_error": "Its classing of a given order agreed with a second analysis for all 137 antiferromagnets in our tests, so it is as sure as the calculated order and structure."}, "notes": ["These values belong to the calculated collinear order, which may well not be the real one, and another order would have others.", "In the calculated order, spins are parallel out to 3.89 Å, and opposed in 2/3 of the Cr–Cr pairs at 4.11 Å. The real crystal's pattern can be another.", "The values leave out spin–orbit coupling.", "The remaining notes are on the crystal's structure and ground state.", "The ground state's band edges weren't searched for again with spin–orbit coupling, so its gap with that may be too wide. The ground state's two gaps alone don't show whether spin–orbit coupling has inverted the bands.", "Without a U, the gap in r²SCAN+rVV10 of a compound with moments on an open d shell can be several times too narrow.", "With spin–orbit coupling a gap in r²SCAN+rVV10 is usually too narrow, unless the bands are inverted, so it needn't be nearer the real one than the gap without.", "r²SCAN+rVV10 can choose the wrong magnetic order, or give one to a crystal that really has none."], "caution": "The crystal's structure or ground state is in some doubt; see the notes after the results.", "values": {"is_altermagnet": false, "largest_spin_moment_within_a_sphere_μB": 3.14, "best_other_order_less_best_altermagnet_meV_per_magnetic_atom": -63}, "structure": {"cell": {"a": 11.305}, "sites": [["Cu", "4a", 0, 0, 0], ["Al", "4c", 0.25, 0.25, 0.25], ["Cr", "16e", 0.6285, 0.6285, 0.6285], ["Te", "16e", 0.384, 0.384, 0.384], ["Te", "16e", 0.8679, 0.8679, 0.8679]], "relaxed_in": "r²SCAN+rVV10", "starting_structure": "a calculated one, made by putting other elements into a structure from the Materials Project or the Crystallography Open Database and relaxing it with the learned potential PET-OMat"}, "ground_state": {"method": "r²SCAN+rVV10", "program": "dft", "energy_above_hull_meV_per_atom": 0, "magnetic_order": "antiferromagnetic", "kind_of_order_is_decided_in_this_method": false}, "notes_on_the_results": {"notes": ["It isn't an altermagnet, since a translation takes one spin's atoms to the other's, which makes the two spins' bands the same at every k-point. Of the orders that were searched, the best altermagnet lies 63 meV per Cr higher. That compares the best order of each sort on the structure and k-points of the search's rougher runs, and so leaves out what each gains by relaxing.", "The remaining notes are on the crystal's structure and ground state.", "The magnetic order is undecided, since the lowest states are too close to rank with confidence.", "The gap depends on the order: in r²SCAN+rVV10 and on the same k-points, another state, with a net moment of 12.0 μB per formula unit, has no gap."]}}